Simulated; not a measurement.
{"material": "amorphous Pr₀.₆Al₀.₄O₁.₅ on Si", "family": "amorphous insulators on silicon, germanium and other cubic channels", "design": {"channel": "Si", "host": "Pr", "guest": "Al", "share": 0.4, "nitrogen": 0}, "what": "one cell of amorphous Pr₀.₆Al₀.₄O₁.₅", "formula": "Al16Pr24O60", "method": "Quenched from the melt with the learned potential PET-MAD, which also gave the vibrations, and relaxed with its cell in r²SCAN (our DFT code). The gap with vibrations is from one snapshot, so its difference from the gap at rest is noisy. A gap is at Γ. It passes over one filled level for every 20 anions, and up to as many empty ones that are spread over fewer than ten atoms. The optical permittivity is from r²SCAN in VASP.", "check_against_measurements": {"summary": "This method failed its check, against internal photoemission from one group on 12 channels and photoemission from seven groups on silicon. Between channels, a change in the insulator's conduction edge over the channel's valence edge was 0.68 eV off (root mean square), where 0.5 was allowed and predicting no change gives 0.70. A change of insulator was 0.69 eV off for electrons, against 0.64, and 0.87 for holes, against 0.92. Without silica, both were about twice as far off as predicting no change. Against internal photoemission, the conduction edges of insulators other than silica lay 0.5 eV too low on silicon, on average, and 0.5 eV too high on germanium. Barriers for holes were 0.7 eV too high on average, and Al₂O₃'s and HfO₂'s on silicon 0.9 to 2.3 eV too high. Nine of the alloy channels weren't compared, SiGe among them. The channel's gap, which the barrier for electrons subtracts, is unchecked, as are the density, the permittivity and the bonds.", "properties": {}}, "known_limit": "Where our DFT code holds a lanthanide's 4f shell in the core, it uses pslibrary's PAW files with an added f projector. That projector was set by agreement with VASP, so a repeat in VASP isn't wholly independent.", "caveats": ["The learned potential treated Pr as La. DFT has Pr with its 4f shell in the core, so the edges leave out any 4f levels.", "By our own rule, a cell is partly crystallised if its cations' strongest Bragg peak is over half a perfect crystal's. Glassy ones have 0.15 to 0.4 of it, and some lie between.", "The hybrid's gaps of these glasses can miss those of real films by about 2 eV either way. Silica's is 9.9 eV against a measured 8.9 (Afanas'ev and Stesmans, 2000)."], "quench_ps": 13.8, "partly_crystallised": false, "density_g_cm3": 5.375, "optical_permittivity_zz": 3.662, "gap_ev": {"r2scan": 3.866, "hse06": 4.847, "dielectric_dependent_pbe0": 5.785, "dielectric_dependent_pbe0_with_vibrations": 5.374}, "cations": {"Al": {"anions_around": 4.125, "median_bond_angstrom": 1.766}, "Pr": {"anions_around": 7.042, "median_bond_angstrom": 2.485}}, "largest_force_left_ev_angstrom": 0.016, "structure_from_learned_potential": {"lattice_angstrom": [[11.466, 0.0, 0.0], [0.0, 11.466, 0.0], [0.0, 0.0, 11.466]], "sites_fractional": [["Al", 0.8688, 0.6983, 0.3093], ["Al", 0.792, 0.4468, 0.4271], ["Al", 0.8902, 0.9093, 0.1367], ["Pr", 0.9387, 0.8489, 0.7959], ["Pr", 0.7746, 0.6999, 0.5791], ["O", 0.8739, 0.1459, 0.9836], ["O", 0.2425, 0.0644, 0.1301], ["Al", 0.3736, 0.9698, 0.5215], ["O", 0.2175, 0.2442, 0.3091], ["O", 0.8046, 0.8094, 0.4002], ["O", 0.3579, 0.6793, 0.3523], ["O", 0.563, 0.4629, 0.2325], ["O", 0.5007, 0.2012, 0.9737], ["Al", 0.4768, 0.1266, 0.8401], ["O", 0.8665, 0.7615, 0.1695], ["O", 0.5808, 0.5591, 0.6504], ["O", 0.9956, 0.6162, 0.2934], ["O", 0.5235, 0.9795, 0.488], ["Pr", 0.583, 0.8937, 0.7415], ["O", 0.0161, 0.8979, 0.4475], ["Pr", 0.2369, 0.4786, 0.9536], ["O", 0.5026, 0.0077, 0.1682], ["Al", 0.0702, 0.7968, 0.5468], ["O", 0.8097, 0.2388, 0.6058], ["Pr", 0.8205, 0.1175, 0.7807], ["O", 0.4853, 0.7237, 0.8202], ["Pr", 0.657, 0.0722, 0.0227], ["Pr", 0.2781, 0.2925, 0.4907], ["O", 0.8909, 0.3375, 0.3865], ["O", 0.3519, 0.1954, 0.7883], ["O", 0.2176, 0.3904, 0.7524], ["O", 0.7532, 0.9708, 0.1665], ["O", 0.4441, 0.3523, 0.6256], ["Pr", 0.1367, 0.0424, 0.3351], ["O", 0.9174, 0.6835, 0.9298], ["Pr", 0.6132, 0.9038, 0.3036], ["Pr", 0.0792, 0.4195, 0.2755], ["Pr", 0.3438, 0.9041, 0.0497], ["O", 0.0355, 0.4904, 0.0076], ["O", 0.7229, 0.2913, 0.8674], ["Pr", 0.0667, 0.4899, 0.6344], ["O", 0.7432, 0.7434, 0.7637], ["O", 0.0135, 0.0554, 0.8031], ["O", 0.739, 0.0434, 0.4026], ["O", 0.7637, 0.5774, 0.3392], ["Al", 0.4591, 0.4995, 0.5812], ["Al", 0.2858, 0.5973, 0.4655], ["Pr", 0.869, 0.3505, 0.0134], ["O", 0.6567, 0.3788, 0.4508], ["O", 0.9182, 0.4563, 0.7976], ["Pr", 0.8408, 0.1648, 0.2533], ["O", 0.065, 0.2956, 0.563], ["O", 0.2009, 0.8156, 0.2086], ["Al", 0.5272, 0.5807, 0.7978], ["O", 0.8261, 0.9389, 0.6178], ["O", 0.4325, 0.4597, 0.8379], ["O", 0.3415, 0.5952, 0.6106], ["O", 0.3041, 0.9215, 0.3941], ["O", 0.703, 0.2542, 0.129], ["Pr", 0.7259, 0.7005, 0.9757], ["Pr", 0.7362, 0.4143, 0.7141], ["Pr", 0.3906, 0.5911, 0.175], ["O", 0.2822, 0.0957, 0.5353], ["O", 0.4753, 0.2476, 0.3655], ["O", 0.1227, 0.8609, 0.6764], ["O", 0.4275, 0.4794, 0.4322], ["Al", 0.871, 0.965, 0.4698], ["Pr", 0.0616, 0.0772, 0.0115], ["Pr", 0.6128, 0.1604, 0.5215], ["Pr", 0.3837, 0.1983, 0.1787], ["O", 0.6474, 0.5376, 0.8802], ["O", 0.9816, 0.0131, 0.2053], ["O", 0.7506, 0.5213, 0.0908], ["O", 0.1186, 0.6097, 0.8117], ["O", 0.8442, 0.5031, 0.5581], ["O", 0.599, 0.6994, 0.1765], ["O", 0.9722, 0.8958, 0.0077], ["O", 0.181, 0.721, 0.4709], ["O", 0.3692, 0.9063, 0.6618], ["Al", 0.362, 0.3455, 0.7553], ["Al", 0.5322, 0.3894, 0.3629], ["Al", 0.9892, 0.5622, 0.8797], ["Pr", 0.1998, 0.0483, 0.724], ["O", 0.2, 0.5386, 0.1721], ["O", 0.3799, 0.3934, 0.0851], ["O", 0.9905, 0.2735, 0.1571], ["O", 0.7386, 0.9506, 0.873], ["O", 0.2244, 0.9304, 0.8963], ["O", 0.482, 0.9823, 0.8978], ["Al", 0.252, 0.7887, 0.3484], ["Al", 0.9332, 0.2436, 0.5107], ["O", 0.9689, 0.7011, 0.6118], ["Al", 0.6728, 0.5687, 0.2124], ["Pr", 0.5778, 0.3831, 0.0117], ["Pr", 0.0692, 0.6929, 0.1107], ["Pr", 0.2797, 0.7506, 0.7757], ["O", 0.2997, 0.6777, 0.9968], ["O", 0.5859, 0.1135, 0.7274], ["O", 0.9523, 0.109, 0.4406], ["O", 0.1862, 0.4804, 0.4533]]}, "structure_after_r2scan": {"lattice_angstrom": [[11.336, 0.014, 0.228], [0.014, 11.327, 0.028], [0.228, 0.028, 11.49]], "sites_fractional": [["Al", 0.8646, 0.6979, 0.3106], ["Al", 0.7833, 0.4514, 0.4235], ["Al", 0.8885, 0.9041, 0.1359], ["Pr", 0.9338, 0.8532, 0.7959], ["Pr", 0.7781, 0.7015, 0.5796], ["O", 0.8714, 0.1417, 0.9945], ["O", 0.2392, 0.0602, 0.1339], ["Al", 0.3702, 0.9724, 0.5224], ["O", 0.2149, 0.2427, 0.3118], ["O", 0.8026, 0.8123, 0.402], ["O", 0.3773, 0.6853, 0.36], ["O", 0.557, 0.4695, 0.2312], ["O", 0.4985, 0.2011, 0.9843], ["Al", 0.4762, 0.1302, 0.8506], ["O", 0.8635, 0.7548, 0.169], ["O", 0.5906, 0.558, 0.652], ["O", 0.992, 0.6133, 0.2989], ["O", 0.5223, 0.9825, 0.491], ["Pr", 0.5841, 0.8988, 0.7418], ["O", 0.0167, 0.8988, 0.4533], ["Pr", 0.2403, 0.4742, 0.9647], ["O", 0.4989, 0.0081, 0.1711], ["Al", 0.0745, 0.8001, 0.5524], ["O", 0.8037, 0.2421, 0.6047], ["Pr", 0.8213, 0.1224, 0.782], ["O", 0.4831, 0.7274, 0.8218], ["Pr", 0.6581, 0.0734, 0.0266], ["Pr", 0.2793, 0.2986, 0.4936], ["O", 0.8736, 0.3357, 0.3731], ["O", 0.3468, 0.1979, 0.807], ["O", 0.2211, 0.3657, 0.6951], ["O", 0.752, 0.9699, 0.1683], ["O", 0.462, 0.3406, 0.6243], ["Pr", 0.1348, 0.0475, 0.3355], ["O", 0.9198, 0.6839, 0.9185], ["Pr", 0.6082, 0.9101, 0.3099], ["Pr", 0.0771, 0.4085, 0.2918], ["Pr", 0.3465, 0.9033, 0.0528], ["O", 0.0349, 0.4954, 0.004], ["O", 0.7258, 0.2891, 0.8737], ["Pr", 0.0666, 0.4942, 0.6216], ["O", 0.737, 0.7455, 0.7646], ["O", 0.0148, 0.0645, 0.8037], ["O", 0.7371, 0.0479, 0.4025], ["O", 0.7525, 0.5822, 0.3363], ["Al", 0.4729, 0.4929, 0.582], ["Al", 0.3027, 0.5984, 0.4721], ["Pr", 0.8741, 0.3506, 0.0154], ["O", 0.6468, 0.3849, 0.4542], ["O", 0.9219, 0.4538, 0.7958], ["Pr", 0.8421, 0.1599, 0.245], ["O", 0.0553, 0.3128, 0.5234], ["O", 0.2247, 0.7899, 0.2078], ["Al", 0.5218, 0.5821, 0.7963], ["O", 0.8177, 0.9423, 0.6192], ["O", 0.4178, 0.4617, 0.8278], ["O", 0.3569, 0.597, 0.6156], ["O", 0.3036, 0.9281, 0.3925], ["O", 0.7007, 0.2577, 0.1336], ["Pr", 0.7229, 0.6988, 0.97], ["Pr", 0.7405, 0.4176, 0.7193], ["Pr", 0.3822, 0.5973, 0.1782], ["O", 0.2784, 0.0987, 0.5417], ["O", 0.4732, 0.2466, 0.3642], ["O", 0.1217, 0.8622, 0.6826], ["O", 0.4251, 0.4765, 0.4383], ["Al", 0.8668, 0.9669, 0.4693], ["Pr", 0.0644, 0.0692, 0.0126], ["Pr", 0.6088, 0.1688, 0.5274], ["Pr", 0.3833, 0.1966, 0.182], ["O", 0.6374, 0.5353, 0.8814], ["O", 0.9838, 0.0016, 0.2058], ["O", 0.7513, 0.5195, 0.0865], ["O", 0.1326, 0.5931, 0.8014], ["O", 0.8448, 0.5039, 0.5501], ["O", 0.5937, 0.7022, 0.1606], ["O", 0.9724, 0.8899, 0.0057], ["O", 0.1916, 0.7235, 0.4802], ["O", 0.3681, 0.9083, 0.6633], ["Al", 0.3607, 0.3406, 0.7455], ["Al", 0.53, 0.3896, 0.3596], ["Al", 0.9967, 0.5616, 0.8724], ["Pr", 0.2062, 0.049, 0.7313], ["O", 0.1935, 0.5246, 0.1687], ["O", 0.383, 0.397, 0.0905], ["O", 0.0004, 0.2707, 0.1529], ["O", 0.7416, 0.9532, 0.8743], ["O", 0.2245, 0.9304, 0.9022], ["O", 0.4855, 0.9832, 0.9042], ["Al", 0.2625, 0.7886, 0.3533], ["Al", 0.922, 0.2482, 0.4979], ["O", 0.9713, 0.7013, 0.6188], ["Al", 0.6694, 0.5743, 0.2068], ["Pr", 0.5808, 0.3839, 0.0191], ["Pr", 0.0689, 0.6837, 0.1148], ["Pr", 0.2786, 0.7483, 0.7788], ["O", 0.2928, 0.6695, 0.9944], ["O", 0.5842, 0.1187, 0.7316], ["O", 0.9488, 0.1108, 0.4338], ["O", 0.1943, 0.4902, 0.4492]]}, "run_times": ["r²SCAN and HSE06 on the channel's crystal in our DFT code (8 atoms): 26 s on 16 vCPUs (Intel Xeon).", "melt, quench and vibrations of the glass with PET-MAD, 6 runs (100 atoms): 1,958 to 5,308 s each on 4 vCPUs (AMD EPYC).", "r²SCAN relaxation of the glass in our DFT code, 6 runs (100 atoms): 185 to 759 s each on 16 vCPUs (AMD EPYC, Intel Xeon).", "levels of the glass in our DFT code, once with HSE06 and twice with dielectric-dependent PBE0, 6 runs (100 atoms): 222 to 476 s each on 16 vCPUs (AMD EPYC, Intel Xeon).", "melt and quench of the insulator on the channel with PET-MAD, 10 runs (219 atoms): 736 to 1,455 s each on 16 vCPUs (AMD EPYC, Intel Xeon).", "r²SCAN relaxation of the stack in our DFT code, 10 runs (219 atoms): 156 to 563 s each on 16 vCPUs (AMD EPYC, Intel Xeon)."]}